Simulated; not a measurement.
{"title": "On CuCl₂(001), one Cu atom takes 2 tfac in exchange for the surface's halide", "sort": "ligand exchange", "process": "A model of a step in thermal atomic layer etching. Materials and reagents are varied systematically, so this pair needn't be a known or workable etch.", "surface": "CuCl₂(001). The reacting atom is one of the top Cu atoms, chosen for its low coordination. It starts with 4 Cl as neighbours, of which no Cl is terminal.", "notation": "Each energy is that of its equation's right side less the left, so it's negative where energy is released. What isn't in square brackets is a gas. tfac is trifluoroacetylacetonate.", "series": [{"series": "On chlorides, heavier halides and chlorinated surfaces, a metal atom takes 2 tfac in exchange for the surface's halide", "what_changes": "the surface", "here": "CuCl₂(001)"}, {"series": "On CuCl₂(001), one Cu atom takes 2 of an anionic ligand in exchange for the surface's halide", "what_changes": "the ligand", "here": "tfac"}, {"series": "On CuCl₂(001), one Cu atom takes one tfac after another", "what_changes": "their number", "here": 2}, {"series": "On chlorides, heavier halides and chlorinated surfaces, a metal atom takes as many tfac as its valence", "what_changes": "the surface", "here": "CuCl₂(001)"}], "method": {"slab": "The slab was cut from the crystal, at r²SCAN+rVV10's lattice, as a stoichiometric and nonpolar one whose ending the learned potential PET-MAD chose. Both its sides were relaxed in r²SCAN+rVV10 before its lowest atoms were held. Its ions start in high spin, all parallel. The searches for lower electronic states keep that order, and no Hubbard U is used. For this record DFT relaxed all but the 30 held atoms of the slab's 90 (Cu₃₀Cl₆₀), in a periodic cell of 13.04 by 13.04 Å at 101° (1.67 nm²) that is 27.5 Å high.", "dft": "Plane-wave PAW DFT in our DFT code, with a cutoff of 570 eV (around which the plane waves fade out), the Γ point alone, Gaussian smearing of 0.02 eV and a dipole correction. Each gas is one molecule in a box, at the same cutoff. Structures were converged on r²SCAN+rVV10's own forces, to 0.03 eV/Å unless a doubt says otherwise, by our optimiser, in which a learned potential only chooses the next point. Each energy is then a single point with a search for lower electronic states, magnetic ones included. The values in HSE06-D3(BJ), rev-vdW-DF2 and RPBE are such single points on r²SCAN+rVV10's structures, and not those methods' own minima or saddles. RPBE has no dispersion term, so can put a state that dispersion binds, as it does a large adsorbed molecule, far too high.", "search": "Each changed surface was searched with the potential PET-MAD-S 1.6, learned from r²SCAN without spin, with D3(BJ) added, in 144 to 480 relaxations from random starts, short hot dynamics, ligands placed anew and hops of anions. The lowest forms were then annealed and ranked again by a second learned potential, for further starts. Only forms in which every ligand is whole and bonded to the reacting atom, and no other metal atom has moved by over 1.6 Å, were counted. Those counts include a deeper search, from new starts and with more moves of anions, for the surface with 2 tfac on its Cu atom and 2 Cl fewer and the surface without its Cu atom and 2 Cl. The vacancy was also searched without the limit on moves, which gained 0.1 eV at most. More starts were then made from these states' forms and their relatives' (with other ligands, or more or fewer, on this slab or a like one), and most were first relaxed and ranked with a second learned potential. Such a start led DFT to the given form of [the surface with 1 tfac on its Cu atom and 1 Cl fewer]. This record's counts and times leave out that ranking, and the starts that weren't kept. Molecules' shapes and spins were searched with the learned potential OrbMol-v2. DFT relaxed the lowest one or few of each, and its own lowest is given. A lower form may exist.", "crystal": "The bulk crystal is CuCl₂ in the space group C2/m, relaxed in r²SCAN+rVV10, with a 7×7×4 mesh of k-points. It starts as a ferromagnet, and its largest moment in μB ends at 0.7 in HSE06-D3(BJ), 0.5 in RPBE, 0.5 in rev-vdW-DF2 and 0.6 in r²SCAN+rVV10."}, "known_errors": ["This sort missed our check against the temperatures at which chlorosilanes and TiCl₄ begin to etch fluoride powders, which tests only an order. Over 17 cases, the energy of an atom's whole removal from one flat face in r²SCAN+rVV10 put 28 of 38 like pairs (74%) in the measured order, where the mark was 75% and chance gives 50%. Those cases rest on seven slabs, and no other ligand or sort of surface was tested.", "A search with twice the effort and another seed led DFT to a form of one of the changed surfaces over 0.1 eV lower in 11 of 46 repeated cases (by up to 1.33 eV). Those repeats were made without any deeper search. On halides, slabs with 1.5 to 2.1 times the atoms changed 12 cases' energies by 0.076 eV on average (2.1% of their mean size), and by at most 0.22. VASP, on the same structures and where it found the same total moments, changed 26 cases' energies by 0.035 eV on average (1.3% of their mean size), and by at most 0.18. A finer k-mesh changed 24 cases' energies by 0.007 eV on average (0.2% of their mean size), and by at most 0.08.", "With two or more ligands on the atom, one search alone can miss a far lower form. ", "Molecules and crystals passed our check of the changes between like cases, against measured or tabulated enthalpies, which include the vibrations that these energies lack. r²SCAN+rVV10's mean errors, with their shares of the enthalpies' mean size, were 0.17 eV (5%) for 19 sublimations of halides, 0.10 eV (9%) for 13 gaseous dimers and adducts, 0.31 eV (33%) for 9 gas reactions that each exchange two to four F for Cl (half of it from InF₃ alone) and 0.33 eV (35%) for 4 reactions that form gaseous acetylacetonates. In the first two groups its values mostly lie above the enthalpies. On r²SCAN+rVV10's structures the four shares were 4, 8, 50 and 52% in HSE06-D3(BJ); 11, 10, 39 and 46% in rev-vdW-DF2; 43, 42, 41 and 53% in RPBE; 4, 5, 35 and 24% in ωB97M-V.", "Energies are electronic ones, extrapolated to no smearing, with no zero-point, thermal or entropy terms and no spin–orbit coupling. They hold for this slab and coverage, and the slab's size wasn't varied for this case.", "These are differences between minima. No barrier was calculated, nor any decomposition of the ligands, and each gas is the one written molecule, though some would condense or form larger ones."], "doubts": ["Some of these results are doubtful; see the notes after them."], "values": [{"quantity": "energy to take up the last ligand from its acid", "definition": "[the surface with 1 tfac on its Cu atom and 1 Cl fewer] + Htfac → [the surface with 2 tfac on its Cu atom and 2 Cl fewer] + HCl", "eV": {"r²SCAN+rVV10": 0.59, "HSE06-D3(BJ)": 1.27, "rev-vdW-DF2": 0.11}}, {"quantity": "energy for the atom to leave with its ligands", "definition": "[the surface with 2 tfac on its Cu atom and 2 Cl fewer] → [the surface without its Cu atom and 2 Cl] + Cu(tfac)₂", "eV": {"r²SCAN+rVV10": 1.27, "HSE06-D3(BJ)": 0.78, "rev-vdW-DF2": 1.41, "RPBE": -0.52}, "agreement": "The 3 methods with dispersion agree on the sign, and span 0.63 eV, or 50% of r²SCAN+rVV10's value. RPBE, without dispersion, has the opposite sign to r²SCAN+rVV10."}, {"quantity": "energy for the atom to leave as its plain halide", "definition": "[the starting surface] → [the surface without its Cu atom and 2 Cl] + CuCl₂", "eV": {"r²SCAN+rVV10": 3.57, "HSE06-D3(BJ)": 3.71, "rev-vdW-DF2": 2.79, "RPBE": 1.26}, "agreement": "The 3 methods with dispersion agree on the sign, and span 0.92 eV, or 26% of r²SCAN+rVV10's value. RPBE, without dispersion, has the same sign as r²SCAN+rVV10."}, {"quantity": "energy of the whole removal from this site", "definition": "[the starting surface] + 2 Htfac → [the surface without its Cu atom and 2 Cl] + Cu(tfac)₂ + 2 HCl", "eV": {"r²SCAN+rVV10": 3.02, "HSE06-D3(BJ)": 3.27, "rev-vdW-DF2": 2.63, "RPBE": 1.41}, "agreement": "The 3 methods with dispersion agree on the sign, and span 0.64 eV, or 21% of r²SCAN+rVV10's value. RPBE, without dispersion, has the same sign as r²SCAN+rVV10."}, {"quantity": "energy of the whole removal from the bulk crystal", "definition": "[one Cu atom's share of the bulk crystal] + 2 Htfac → Cu(tfac)₂ + 2 HCl", "eV": {"r²SCAN+rVV10": 1.47, "HSE06-D3(BJ)": 1.67, "rev-vdW-DF2": 1.41, "RPBE": 0.68}, "agreement": "The 3 methods with dispersion agree on the sign, and span 0.26 eV, or 18% of r²SCAN+rVV10's value. RPBE, without dispersion, has the same sign as r²SCAN+rVV10."}], "notes": ["In 4 of the slabs the program warned of a lower magnetic state than the order that is kept.", "With 2 tfac, the Cu atom has moved 4.6 Å from its site, and is already partly removed.", "In RPBE and rev-vdW-DF2 a slab has next to no gap where r²SCAN+rVV10 gives it one, so those values are less sure.", "HSE06-D3(BJ)'s values are less sure, since the program warned of the surface without its Cu atom and 2 Cl (lower energy magnetic state).", "rev-vdW-DF2's values are less sure, since the program warned of the starting surface, the surface with 1 tfac on its Cu atom and 1 Cl fewer, the surface with 2 tfac on its Cu atom and 2 Cl fewer, the surface without its Cu atom and 2 Cl and CuCl₂ (lower energy magnetic state, changed order, fractionally occupied shell).", "RPBE's values are less sure, since the program warned of the starting surface, the surface with 1 tfac on its Cu atom and 1 Cl fewer, the surface with 2 tfac on its Cu atom and 2 Cl fewer, the surface without its Cu atom and 2 Cl and CuCl₂ (lower energy magnetic state, changed orbitals)."], "states": {"about": "All of these are r²SCAN+rVV10's, unless a key names another method. An atom's number is its place in the cell, and a bonded neighbour is any atom within about 1.3 times the sum of the covalent radii. Atoms' moments are Hirshfeld's. A slab's gap and edges are those of the whole thin slab at its k-points, surface states and underside included, so they aren't the material's own. Where a molecule has no bound empty level, its LUMO is a state of its box. The dipole is the whole cell's, and is positive where its positive end is on top. Numbers differ from state to state. Positions are those of the reacting atom, its ligands and their bonded neighbours, or of the atoms around a vacancy, with the vacuum along +z.", "each": [{"state": "the starting surface", "formula": "Cu₃₀Cl₆₀", "bonded_neighbours_Å": {"Cu22": "Cl46 2.28, Cl54 2.28, Cl73 2.28, Cl81 2.28"}, "bonds_that_tie_it_to_the_surface_Å": {"Cu22": [2.28, 2.28, 2.28, 2.28]}, "bader_charges_e": {"Cu22": 1.01}, "moments_muB": {"cell": 30.0, "Cu22": 0.58, "sizes on the other Cu": "0.58 to 0.58"}, "gap_eV": {"r²SCAN+rVV10": 0.87, "HSE06-D3(BJ)": 2.53}, "band_edges_from_the_vacuum_eV": {"r²SCAN+rVV10": {"highest_filled": -7.12, "lowest_empty": -6.25}, "HSE06-D3(BJ)": {"highest_filled": -7.99, "lowest_empty": -5.46}}, "dipole_e_Å": 0.0, "positions_Å": "Cu22 5.84 7.99 13.11; Cl46 7.50 8.77 11.75; Cl54 5.40 6.21 11.75; Cl73 6.27 9.77 14.47; Cl81 4.18 7.21 14.47"}, {"state": "the surface with 1 tfac on its Cu atom and 1 Cl fewer", "formula": "Cu₃₀C₅H₄O₂Cl₅₉F₃", "other_starts_relaxed_by_dft_lie_higher_by_eV": [0.1, 0.3, 0.32, 0.43, 0.5], "bonded_neighbours_Å": {"Cu22": "O99 1.98, Cl54 2.27, Cl73 2.28, Cl46 2.31"}, "bonds_that_tie_it_to_the_surface_Å": {"Cu22": [2.27, 2.28, 2.31]}, "ligands'_bonds_to_metal_atoms_Å": ["tfac: O99–Cu22 1.98, O99–Cu25 2.01"], "rise_from_its_starting_place_Å": 0.17, "bader_charges_e": {"Cu22": 1.06, "O90": -1.12, "O99": -1.19, "sum over the ligands": -0.55}, "moments_muB": {"cell": 30.0, "Cu22": 0.59, "sizes on the other Cu": "0.57 to 0.58"}, "gap_eV": {"r²SCAN+rVV10": 0.55, "HSE06-D3(BJ)": 1.82}, "dipole_e_Å": -0.34}, {"state": "the surface with 2 tfac on its Cu atom and 2 Cl fewer", "formula": "Cu₃₀C₁₀H₈O₄Cl₅₈F₆", "other_starts_relaxed_by_dft_lie_higher_by_eV": [0.0, 0.06, 0.14, 0.2, 0.76], "bonded_neighbours_Å": {"Cu22": "O112 1.87, O103 1.88, O98 1.88, O89 1.88"}, "bonds_that_tie_it_to_the_surface_Å": {"Cu22": "none"}, "ligands'_bonds_to_metal_atoms_Å": ["tfac: O89–Cu22 1.88, O98–Cu22 1.88", "tfac: O103–Cu22 1.88, O112–Cu22 1.87"], "rise_from_its_starting_place_Å": 4.11, "bader_charges_e": {"Cu22": 1.29, "O89": -1.11, "O98": -1.12, "O103": -1.11, "O112": -1.12, "sum over the ligands": -0.88}, "moments_muB": {"cell": 28.98, "Cu22": 0.36, "sizes on the other Cu": "0.46 to 0.59"}, "gap_eV": {"r²SCAN+rVV10": 0.0, "HSE06-D3(BJ)": 0.09}, "dipole_e_Å": 0.71, "positions_Å": "Cu22 4.03 7.15 17.22; O89 5.74 6.37 17.03; C90 6.77 7.04 16.74; C91 7.99 6.17 16.38; F92 7.88 4.94 16.85; F93 9.13 6.71 16.84; F94 8.10 6.10 15.03; C95 6.92 8.41 16.66; C96 5.86 9.28 16.96; C97 6.08 10.76 16.94; O98 4.68 8.91 17.26; H99 7.89 8.82 16.41; H100 7.13 11.01 17.03; H101 5.48 11.24 17.71; H102 5.71 11.14 15.98; O103 2.36 7.93 17.53; C104 1.27 7.28 17.58; C105 0.04 8.17 17.85; F106 -0.10 8.31 19.18; F107 0.19 9.39 17.33; F108 -1.08 7.63 17.37; C109 1.09 5.91 17.52; C110 2.18 5.04 17.48; C111 1.96 3.56 17.56; O112 3.40 5.40 17.41; H113 0.09 5.51 17.55; H114 2.07 3.25 18.60; H115 2.70 3.03 16.97; H116 0.95 3.29 17.23"}, {"state": "Htfac", "formula": "C₅H₅O₂F₃", "bonded_neighbours_Å": {"H1": "O11 1.02"}, "bader_charges_e": {"H1": 0.65, "O11": -1.19}}, {"state": "HCl", "formula": "HCl", "bonded_neighbours_Å": {"H1": "Cl2 1.28"}, "bader_charges_e": {"H1": 0.29, "Cl2": -0.29}}, {"state": "the surface without its Cu atom and 2 Cl", "formula": "Cu₂₉Cl₅₈", "other_starts_relaxed_by_dft_lie_higher_by_eV": [0.18, 0.59], "bonded_neighbours_Å": {"Cl53": "Cu24 2.13, Cu10 2.65", "Cl45": "Cu18 2.13, Cu6 2.65", "Cu24": "Cl53 2.13, Cl84 2.23, Cl61 2.26, Cl81 2.55", "Cu18": "Cl45 2.13, Cl69 2.23, Cl39 2.26, Cl70 2.55", "Cu10": "Cl54 2.27, Cl51 2.28, Cl62 2.29, Cl59 2.32, Cl53 2.65", "Cu6": "Cl54 2.27, Cl51 2.28, Cl46 2.29, Cl43 2.32, Cl45 2.65"}, "moments_muB": {"cell": 29.0, "sizes on the other Cu": "0.57 to 0.59"}, "gap_eV": {"r²SCAN+rVV10": 0.5, "HSE06-D3(BJ)": 2.05}, "dipole_e_Å": 0.07, "positions_Å": "Cu6 9.26 7.32 13.03; Cu10 7.19 4.78 13.03; Cu18 7.91 10.75 12.78; Cu24 3.55 5.42 12.78; Cl45 7.45 8.87 11.88; Cl53 5.30 6.25 11.88"}, {"state": "Cu(tfac)₂", "formula": "CuC₁₀H₈O₄F₆", "bonded_neighbours_Å": {"Cu1": "O11 1.90, O25 1.90, O16 1.91, O2 1.91"}, "bader_charges_e": {"Cu1": 1.22, "O2": -1.16, "O11": -1.17, "O16": -1.16, "O25": -1.17}, "moments_muB": {"molecule": 1.0, "Cu1": 0.62}, "homo_lumo_gap_eV": {"r²SCAN+rVV10": 1.89, "HSE06-D3(BJ)": 4.13}, "positions_Å": "Cu1 9.52 11.01 9.52; O2 10.53 9.88 8.36; C3 10.54 8.61 8.42; C4 11.43 7.98 7.35; F5 11.46 6.64 7.42; F6 10.99 8.31 6.13; F7 12.69 8.43 7.47; C8 9.86 7.79 9.31; C9 9.02 8.31 10.31; C10 8.31 7.37 11.24; O11 8.80 9.54 10.50; H12 9.99 6.73 9.23; H13 7.23 7.47 11.08; H14 8.50 7.67 12.27; H15 8.60 6.34 11.09; O16 8.50 12.13 10.67; C17 8.48 13.40 10.59; C18 7.56 14.03 11.65; F19 7.51 15.37 11.56; F20 6.31 13.57 11.51; F21 7.98 13.71 12.88; C22 9.16 14.22 9.71; C23 10.02 13.70 8.73; C24 10.76 14.64 7.82; O25 10.25 12.47 8.55; H26 9.03 15.29 9.78; H27 10.66 14.30 6.79; H28 11.82 14.60 8.06; H29 10.41 15.66 7.91"}, {"state": "CuCl₂", "formula": "CuCl₂", "bonded_neighbours_Å": {"Cu1": "Cl2 2.03, Cl3 2.03"}, "bader_charges_e": {"Cu1": 0.87, "Cl3": -0.43}, "moments_muB": {"molecule": 1.0, "Cu1": 0.49}}]}, "notes_on_the_results": {"doubts": ["In the surface with 2 tfac on its Cu atom and 2 Cl fewer no anion ties that atom to the surface, and CuC₁₀H₈O₄F₆ is held as a cation, with a Bader charge of +0.4. So that state is an ion pair, and not an adsorbed neutral molecule.", "In the surface with 2 tfac on its Cu atom and 2 Cl fewer the gap has closed, or nearly, so electrons have probably moved in a way that this functional and cell describe poorly."]}, "run_times": ["r²SCAN+rVV10 relaxation in our DFT code, with the learned potential PET-MAD choosing the steps, 20 runs (87 to 116 atoms): 189 to 1,745 s each on 16 vCPUs (AMD EPYC, AMD EPYC 9755, Intel Xeon).", "r²SCAN+rVV10 single point in our DFT code, with a search for lower electronic states, 20 runs (87 to 116 atoms): 120 to 760 s each on 16 vCPUs (AMD EPYC, AMD EPYC 9755, Intel Xeon).", "search for low forms with the learned potential PET-MAD and D3(BJ), 7 runs (87 to 116 atoms): 1,309 to 3,051 s each on 16 vCPUs (AMD EPYC).", "search for low forms with the learned potential PET-MAD and D3(BJ) (90 atoms): 885 s on 32 vCPUs (Intel Xeon).", "rev-vdW-DF2 single point in our DFT code, with a search for lower electronic states, 5 runs (87 to 116 atoms): 92 to 730 s each on 16 vCPUs (AMD EPYC, AMD EPYC 9755, Intel Xeon 6975P-C).", "RPBE single point in our DFT code, with a search for lower electronic states, 5 runs (87 to 116 atoms): 75 to 238 s each on 16 vCPUs (AMD EPYC, AMD EPYC 9755, Intel Xeon).", "HSE06-D3(BJ) single point in our DFT code, with a search for lower electronic states, 3 runs (87 to 90 atoms): 19 to 24 s each on one H200.", "anneals by molecular dynamics, and relaxations with a learned potential, and not DFT, 4 runs (87 to 116 atoms): 73 to 132 s each on one shared H100.", "HSE06-D3(BJ) single point in our DFT code, with a search for lower electronic states, 2 runs (103 to 116 atoms): 44 s each on one H100.", "search for a molecule's low forms with the learned potential OrbMol-v2, 4 runs (2 to 29 atoms): 9 to 322 s each on 8 vCPUs (AMD EPYC).", "r²SCAN+rVV10 relaxation of a molecule in our DFT code, with the learned potential OrbMol-v2 choosing the steps, 4 runs (2 to 29 atoms): 13 to 281 s each on 16 vCPUs (AMD EPYC).", "r²SCAN+rVV10 single point of a molecule in our DFT code, with a search for lower electronic states, 2 runs (15 to 29 atoms): 43 to 137 s each on 16 vCPUs (AMD EPYC).", "rev-vdW-DF2 single point of a molecule in our DFT code, with a search for lower electronic states, 2 runs (15 to 29 atoms): 20 to 112 s each on 16 vCPUs (AMD EPYC).", "RPBE single point of a molecule in our DFT code, with a search for lower electronic states, 2 runs (15 to 29 atoms): 10 to 55 s each on 16 vCPUs (AMD EPYC).", "HSE06-D3(BJ) single point of a molecule in our DFT code, with a search for lower electronic states, 2 runs (3 to 15 atoms): 17 to 19 s each on one H200.", "ωB97M-V single point of a molecule in our DFT code, with a search for lower electronic states, 2 runs (3 to 15 atoms): 19 to 22 s each on one H200.", "r²SCAN+rVV10 single point of a molecule in our DFT code, with a search for lower electronic states, 2 runs (2 to 3 atoms): 37 to 78 s each on 8 vCPUs (AMD EPYC).", "rev-vdW-DF2 single point of a molecule in our DFT code, with a search for lower electronic states, 2 runs (2 to 3 atoms): 21 to 66 s each on 8 vCPUs (AMD EPYC).", "RPBE single point of a molecule in our DFT code, with a search for lower electronic states, 2 runs (2 to 3 atoms): 9 to 74 s each on 8 vCPUs (AMD EPYC).", "HSE06-D3(BJ) single point of a molecule in our DFT code, with a search for lower electronic states (2 atoms): 17 s on 8 vCPUs (AMD EPYC).", "ωB97M-V single point of a molecule in our DFT code, with a search for lower electronic states (2 atoms): 60 s on 8 vCPUs (AMD EPYC).", "HSE06-D3(BJ) single point of a molecule in our DFT code, with a search for lower electronic states (29 atoms): 13 s on one H100.", "ωB97M-V single point of a molecule in our DFT code, with a search for lower electronic states (29 atoms): 35 s on one H100.", "r²SCAN+rVV10 single point of the bulk crystal in our DFT code, with a search for lower electronic states (3 atoms): 8 s on 16 vCPUs (AMD EPYC).", "rev-vdW-DF2 single point of the bulk crystal in our DFT code, with a search for lower electronic states (3 atoms): 7 s on 16 vCPUs (AMD EPYC).", "RPBE single point of the bulk crystal in our DFT code, with a search for lower electronic states (3 atoms): 7 s on 16 vCPUs (AMD EPYC).", "HSE06-D3(BJ) single point of the bulk crystal in our DFT code, with a search for lower electronic states (3 atoms): 12 s on one H100."]}